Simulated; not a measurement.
{"formula": "Ba3P4", "space_group": "Fdd2", "property": "infrared spectrum", "method": {"name": "r²SCAN+rVV10, from the harmonic vibrations at Γ and the Born charges, with the response to a field in r²SCAN", "program": "dft", "known_error": "In our tests of r²SCAN on 200 measured infrared and Raman lines of 41 crystals, half of the frequencies were within 1.6% and nine in ten within 7%, soft ones worst, but no intensity was compared with a measurement."}, "notes": ["By symmetry, the optical modes are 10A2, seen in Raman spectra alone; and 9A1 + 10B1 + 10B2, seen in both Raman and infrared spectra.", "Only a few kinds of bond are examined in naming a mode's motion, so it may also stretch others.", "The lines are at their harmonic, transverse frequencies. Stability away from Γ wasn't calculated. Intensities are areas, averaged over directions and for a mole of the formula as it's written. A relative one has the largest as 100, and is null where symmetry forbids the line. Brackets give the direction of the field that is absorbed. Only the main shares of the kinetic energy are given."], "caution": "Some of these results are doubtful; see the notes after them.", "structure": {"cell": {"a": 14.838, "b": 18.179, "c": 6.19}, "sites": [["Ba", "8a", 0, 0, 0], ["Ba", "16b", 0.0055, 0.1692, 0.4922], ["P", "16b", 0.0778, 0.4968, 0.0068], ["P", "16b", 0.097, 0.1729, 0.98]], "relaxed_in": "r²SCAN+rVV10", "starting_structure": "a measured one from the Crystallography Open Database"}, "values": {"infrared_active_lines": 29, "strongest_line_cm-1": 163, "its_intensity_km_per_mol": 366, "total_intensity_km_per_mol": 2317, "highest_polar_longitudinal_frequency_cm-1": 406, "lines": [{"frequency_cm-1": 53, "symmetry": "B1 (∥ a)", "relative_intensity": 5, "raman_active": true, "kinetic_energy": "Ba 98%"}, {"frequency_cm-1": 55, "symmetry": "B2 (∥ b)", "relative_intensity": 11, "raman_active": true, "kinetic_energy": "Ba 94%"}, {"frequency_cm-1": 57, "symmetry": "A2", "relative_intensity": null, "raman_active": true, "kinetic_energy": "Ba 87%"}, {"frequency_cm-1": 69, "symmetry": "B2 (∥ b)", "relative_intensity": 0, "raman_active": true, "kinetic_energy": "Ba 83%, P 17%"}, {"frequency_cm-1": 74, "symmetry": "B1 (∥ a)", "relative_intensity": 0, "raman_active": true, "kinetic_energy": "Ba 91%"}, {"frequency_cm-1": 80, "symmetry": "A2", "relative_intensity": null, "raman_active": true, "kinetic_energy": "Ba 83%, P 17%"}, {"frequency_cm-1": 81, "symmetry": "A1 (∥ c)", "relative_intensity": 0, "raman_active": true, "kinetic_energy": "Ba 97%"}, {"frequency_cm-1": 84, "symmetry": "B2 (∥ b)", "relative_intensity": 0, "raman_active": true, "kinetic_energy": "Ba 98%"}, {"frequency_cm-1": 89, "symmetry": "A2", "relative_intensity": null, "raman_active": true, "kinetic_energy": "Ba 93%"}, {"frequency_cm-1": 90, "symmetry": "A1 (∥ c)", "relative_intensity": 0, "raman_active": true, "kinetic_energy": "Ba 88%"}, {"frequency_cm-1": 93, "symmetry": "B1 (∥ a)", "relative_intensity": 6, "raman_active": true, "kinetic_energy": "Ba 96%"}, {"frequency_cm-1": 94, "symmetry": "B1 (∥ a)", "relative_intensity": 1, "raman_active": true, "kinetic_energy": "Ba 90%"}, {"frequency_cm-1": 97, "symmetry": "A1 (∥ c)", "relative_intensity": 9, "raman_active": true, "kinetic_energy": "Ba 91%"}, {"frequency_cm-1": 114, "symmetry": "B2 (∥ b)", "relative_intensity": 3, "raman_active": true, "kinetic_energy": "Ba 95%"}, {"frequency_cm-1": 116, "symmetry": "A2", "relative_intensity": null, "raman_active": true, "kinetic_energy": "Ba 100%"}, {"frequency_cm-1": 129, "symmetry": "B2 (∥ b)", "relative_intensity": 29, "raman_active": true, "kinetic_energy": "P 94%"}, {"frequency_cm-1": 144, "symmetry": "B1 (∥ a)", "relative_intensity": 51, "raman_active": true, "kinetic_energy": "P 87%"}, {"frequency_cm-1": 162, "symmetry": "A1 (∥ c)", "relative_intensity": 91, "raman_active": true, "kinetic_energy": "P 73%, Ba 27%"}, {"frequency_cm-1": 163, "symmetry": "B2 (∥ b)", "relative_intensity": 100, "raman_active": true, "kinetic_energy": "P 73%, Ba 27%", "motion": "shifts P₄ groups"}, {"frequency_cm-1": 165, "symmetry": "A2", "relative_intensity": null, "raman_active": true, "kinetic_energy": "P 77%, Ba 23%"}, {"frequency_cm-1": 167, "symmetry": "B1 (∥ a)", "relative_intensity": 56, "raman_active": true, "kinetic_energy": "P 87%", "motion": "shifts P₄ groups"}, {"frequency_cm-1": 173, "symmetry": "B1 (∥ a)", "relative_intensity": 26, "raman_active": true, "kinetic_energy": "P 93%", "motion": "turns P₄ groups"}, {"frequency_cm-1": 176, "symmetry": "A1 (∥ c)", "relative_intensity": 42, "raman_active": true, "kinetic_energy": "P 84%, Ba 16%", "motion": "turns P₄ groups"}, {"frequency_cm-1": 183, "symmetry": "B2 (∥ b)", "relative_intensity": 15, "raman_active": true, "kinetic_energy": "P 90%", "motion": "turns P₄ groups"}, {"frequency_cm-1": 193, "symmetry": "A2", "relative_intensity": null, "raman_active": true, "kinetic_energy": "P 95%", "motion": "bends P₄ groups"}, {"frequency_cm-1": 194, "symmetry": "B2 (∥ b)", "relative_intensity": 33, "raman_active": true, "kinetic_energy": "P 93%", "motion": "turns P₄ groups"}, {"frequency_cm-1": 198, "symmetry": "A2", "relative_intensity": null, "raman_active": true, "kinetic_energy": "P 97%"}, {"frequency_cm-1": 200, "symmetry": "B1 (∥ a)", "relative_intensity": 4, "raman_active": true, "kinetic_energy": "P 88%"}, {"frequency_cm-1": 203, "symmetry": "A1 (∥ c)", "relative_intensity": 21, "raman_active": true, "kinetic_energy": "P 99%", "motion": "bends P₄ groups"}, {"frequency_cm-1": 216, "symmetry": "A1 (∥ c)", "relative_intensity": 4, "raman_active": true, "kinetic_energy": "P 98%", "motion": "bends P₄ groups"}, {"frequency_cm-1": 218, "symmetry": "A2", "relative_intensity": null, "raman_active": true, "kinetic_energy": "P 95%", "motion": "bends P₄ groups"}, {"frequency_cm-1": 234, "symmetry": "B1 (∥ a)", "relative_intensity": 11, "raman_active": true, "kinetic_energy": "P 98%", "motion": "bends P₄ groups"}, {"frequency_cm-1": 240, "symmetry": "B2 (∥ b)", "relative_intensity": 0, "raman_active": true, "kinetic_energy": "P 97%", "motion": "bends P₄ groups"}, {"frequency_cm-1": 309, "symmetry": "A2", "relative_intensity": null, "raman_active": true, "kinetic_energy": "P 100%", "motion": "stretches P–P"}, {"frequency_cm-1": 310, "symmetry": "A1 (∥ c)", "relative_intensity": 3, "raman_active": true, "kinetic_energy": "P 99%", "motion": "stretches P–P"}, {"frequency_cm-1": 391, "symmetry": "B2 (∥ b)", "relative_intensity": 36, "raman_active": true, "kinetic_energy": "P 100%", "motion": "stretches P–P"}, {"frequency_cm-1": 395, "symmetry": "A2", "relative_intensity": null, "raman_active": true, "kinetic_energy": "P 100%", "motion": "stretches P–P"}, {"frequency_cm-1": 397, "symmetry": "B1 (∥ a)", "relative_intensity": 67, "raman_active": true, "kinetic_energy": "P 100%", "motion": "stretches P–P"}, {"frequency_cm-1": 399, "symmetry": "A1 (∥ c)", "relative_intensity": 8, "raman_active": true, "kinetic_energy": "P 100%", "motion": "stretches P–P"}]}, "ground_state": {"method": "r²SCAN+rVV10", "program": "dft", "energy_above_hull_meV_per_atom": 0, "magnetic_order": "none"}, "notes_on_the_results": {"notes": ["The second strongest line, at 162 cm⁻¹, is 91% as strong as the strongest, so a small error could make them change places.", "The Born charges, as means over directions and each element's atoms, are 2.54 for Ba and −1.90 for P. A line's dipole needn't follow from the mean Born charges, since their principal values run from 1.42 to 3.07 for Ba and from −3.60 to 0.14 for P.", "The remaining notes are on the crystal's structure and ground state.", "At its size, the gap in r²SCAN+rVV10 is typically 20 to 40% too narrow, by our tests, and can be under half the real one."]}, "run_times": {"this_property": ["r²SCAN+rVV10 finite-difference Γ-point phonons with their ground state (14 atoms, 96 k-points): 2.7 min on 16 vCPUs (AMD EPYC).", "r²SCAN DFPT permittivity and Born charges with their ground state (14 atoms, 96 k-points, further k-points of its own for the field's response): 64 s on 16 vCPUs (AMD EPYC).", "Together these used 61 vCPU-minutes."]}}